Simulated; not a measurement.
{"formula": "La5Pb3C", "space_group": "P6_3/mcm", "property": "magnetic moments under pressure", "method": {"name": "r²SCAN, from cells of slightly less and more volume with the shape and atoms relaxed, at 0 K", "program": "dft", "known_error": "In our tests of r²SCAN on three strongly magnetic metals, the net moment's fall with pressure was within 12% of the measured one in two of them, but three times too small in YFe₂, and in 29 crystals whose d ln m/d ln V was 1 or more, another meta-GGA found no magnetic order in half, and typically differed by a factor of two in the rest."}, "notes": ["The values leave out spin–orbit coupling."], "caution": "Some of these results are doubtful; see the notes after them.", "values": {"log_moment_slope_with_log_volume": -0.46, "hydrostatic_bulk_modulus_GPa": 54.1}, "structure": {"cell": {"a": 9.601, "c": 7.026}, "sites": [["La", "4d", "1/3", "2/3", 0], ["La", "6g", 0.2109, 0, 0.25], ["Pb", "6g", 0.5869, 0, 0.25], ["C", "2b", 0, 0, 0]], "relaxed_in": "r²SCAN", "starting_structure": "a calculated one from the Materials Project"}, "ground_state": {"method": "r²SCAN", "program": "dft", "energy_above_hull_meV_per_atom": 37, "magnetic_order": "ferromagnetic", "kind_of_order_is_decided_in_this_method": false}, "notes_on_the_results": {"notes": ["With 2% less and more volume (steps of 0.02 in ln V), and the shape and atoms relaxed, in the same magnetic order, the pressure changes by +1.12 and −1.04 GPa, which is a bulk modulus of 54.1 GPa. Each 1% of volume changes a by 0.26% and c by 0.48%.", "The integral of the spin density's size, which is 0.13 μB per atom, changes by +0.71% when squeezed and by −1.15% when stretched, so d ln m/d ln V is −0.46. The net moment changes by +0.013 and −0.018 μB per formula unit.", "Its elastic constants didn't settle whether the structure is mechanically stable, and these results are for it with its symmetry kept.", "The remaining notes are on the crystal's structure and ground state.", "The magnetic order is undecided, since a rougher run with opposed spins, which are slight within the atomic spheres, ended near or below parallel spins and wasn't followed up. DFT often gives a metal weak moments that the real one lacks, so this one's may not be real.", "Spin–orbit coupling takes the ground state's density of states at the Fermi level from 0.74 to 0.90 per eV per atom. So large a change may come from a sharp peak, and is then unreliable."]}, "run_times": {"this_property": ["r²SCAN relaxation in a fixed cell, 7 runs (18 atoms, 175 k-points, spin-polarised): from 46 s (2 steps) to 63 s (3 steps) on 16 vCPUs (AMD EPYC), summing to 6.2 min."]}}